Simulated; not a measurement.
{"step": "HI* → H* + I*", "covered_by": "(CH3)3CN*, 5 in the cell, or 2.9 a nm²", "face": "Mo(110)", "about": "Part of a network of reactions for the thermal atomic layer deposition of Mo on itself. The slab was cut from the crystal at rev-vdW-DF2's lattice (a = 3.149 Å), and is 6.7 Å thick, with its lowest 50% of atoms held. In rev-vdW-DF2's tests of this slab with Cl, CO and an adatom, a finer k-mesh than the energies' moved an energy of adsorption by up to 0.03 eV (1.5%), a wider cell (where the site was the same) by 0.02 eV (0.8%), and more held layers by 0.02 eV (0.9%), where the percentages are of those energies' mean size. ", "method": "Plane-wave PAW DFT in our DFT code. rev-vdW-DF2 made the structures and vibrations, from starts that learned potentials proposed, and r²SCAN+rVV10, optB88-vdW and RPBE are single points on those structures. optB88-vdW is close kin to rev-vdW-DF2, so their agreement shows little. RPBE has no dispersion, so it binds large fragments too weakly, to the slab and to each other. A star marks what is adsorbed. Energies are electronic, with no zero-point energy unless they say so. PET-MAD ran with D3 dispersion. The slab is Mo100, with its lowest 50 atoms held, in a cell of 1.75 nm² by 25 Å, with a dipole correction. Its k-mesh is 2×2 shifted for structures and 3×3 for energies, which are extrapolated from a Gaussian smearing of 0.2 eV. Each energy had a search for lower electronic states. rev-vdW-DF2's also tested for a magnet, and the other methods have spin only where it found one. In a bond or a structure the slab's atoms are marked (s) and the layer's (l), and z is from the slab's highest atom under the layer alone. Atoms count as bonded within 1.22 times the sum of their covalent radii plus 0.1 Å, and hollows of different stacking aren't told apart. Wavenumbers are with the slab held still, so by the reduced mass the stretch of a bond to one of its atoms is too low, by up to about half where that atom is much the lighter. The layer is held still too, so the stretch of a heavy atom's bond to one of its light atoms can be several times too low. The layer's copies are spectators, and whatever the equation names is added to them. Every structure has that same count, which stay whole on the slab but are arranged anew, and its energy is taken against the layer alone, as its own search arranged it, which needn't be the lowest way. What is added can squeeze the spectators into the rest of a small cell, which can cost more than on a wide face at this coverage. Only a metal atom that is added, bare or in a complex, may bond to spectators, and not if one of its ligands is their like. Any other bond to one counts as another species, and so as another step. Whether such a layer would form, or last at a process's temperature, isn't tested here. Each reactant and product is at its lowest found, in a cell of its own with the whole layer.", "the_layer_alone_in_rev-vdW-DF2": {"copies_by_their_bonds": {"N to 3 Mo": 5}}, "search": "The learned potential PET-MAD began 18 scans and 40 guesses with the bonds half made, tried tops in 112 further arrangements of the spectators, and refined the lowest. DFT tried 3 of its lowest paths, and a lower one may exist. Moves between sites, of the spectators too, are taken to be faster than the step.", "known_errors": ["Against 15 barriers of small molecules on Ru, Rh, Ir and NiAl, derived from measurements (three are those of functionals that match molecular beams, one of them RPBE), the mean absolute error was 0.41 eV (46% of the mean size) in rev-vdW-DF2, 0.50 (55%) in r²SCAN+rVV10, 0.35 (39%) in optB88-vdW and 0.16 (18%) in RPBE. On average rev-vdW-DF2 put the 7 from the gas 0.56 eV (77%) too low, the 5 splittings on the surface 0.29 eV (31%) too low and the 3 recombinations 0.28 eV (22%) too high. In rev-vdW-DF2, 29 differences between them of over 0.2 eV (0.87 on average) were 58% off, and 86% had the right sign. So rev-vdW-DF2 missed our pass mark (0.2 eV and 25%, with differences under 50% off and 85% right in sign). RPBE met it. Trends between faces are barely tested. No measured case had a halogen, a precursor or a large ligand, or was on Mo or a silicide.", "That check is of clean faces. Among spectators only two values were checked, water's binding among O on Ru and CO's barrier to burning among O on Rh (with 0.44 of a layer, against the measured 0.5), and the mean absolute error was 0.18 eV (20% of the mean size) in rev-vdW-DF2, 0.33 (37%) in r²SCAN+rVV10, 0.18 (21%) in optB88-vdW and 0.27 (30%) in RPBE. These are too few for a pass.", "A lower arrangement may exist. A fragment that is no step's reactant has seldom had such a start.", "Of 161 random states and tops on covered faces, a search twice as long from another seed found one lower by over 0.1 eV for 29 (18%), by 1.12 eV at most, and only a higher one for 25. It found one for 1 of the 2 that had none.", "In 14 random cases with no spin in the narrower cells, VASP's r²SCAN+rVV10 gave the saddles' heights over their two ends within 0.008 eV of this program's on average (1.0% of their mean size), and 0.04 eV at worst."], "outcome": "The top is a saddle that was converged on DFT's forces, with a negative curvature along its mode. DFT relaxations from its two sides gave the structures before and after it. Those could stop at 0.05 eV/Å, so either may be a shelf and no true minimum. The saddle's mode hardly changes the reacting I–H distance, so it's mainly another motion, such as a turn, a slide or an approach to the slab.", "top_above_the_reactants_eV": {"covered": {"rev-vdW-DF2": 0.1, "r²SCAN+rVV10": 0.12, "optB88-vdW": 0.11, "RPBE": 0.07, "range": "0.05 eV, of values near zero (0.02 eV without RPBE)"}, "clean": {"rev-vdW-DF2": 0.02, "r²SCAN+rVV10": 0.01, "optB88-vdW": 0.03, "RPBE": 0.04}}, "top_above_the_free_molecule_eV": {"covered": {"rev-vdW-DF2": -0.55, "r²SCAN+rVV10": -0.65, "optB88-vdW": -0.53, "RPBE": 0.52, "range": "1.17 eV, 208% of their mean size (0.12 eV without RPBE)", "signs": "differ, but only by RPBE's"}, "clean": {"rev-vdW-DF2": -0.89, "r²SCAN+rVV10": -0.99, "optB88-vdW": -0.86, "RPBE": -0.27}}, "top_above_the_products_eV": {"covered": {"rev-vdW-DF2": 2.72, "r²SCAN+rVV10": 2.99, "optB88-vdW": 2.71, "RPBE": 2.61, "range": "0.38 eV, 14% of their mean size (0.28 eV without RPBE)"}, "clean": {"rev-vdW-DF2": 2.46, "r²SCAN+rVV10": 2.68, "optB88-vdW": 2.46, "RPBE": 2.41}}, "reaction_energy_eV": {"covered": {"rev-vdW-DF2": -2.62, "r²SCAN+rVV10": -2.87, "optB88-vdW": -2.6, "RPBE": -2.55, "range": "0.32 eV, 12% of their mean size (0.27 eV without RPBE)", "signs": "agree"}, "clean": {"rev-vdW-DF2": -2.44, "r²SCAN+rVV10": -2.66, "optB88-vdW": -2.44, "RPBE": -2.37}}, "rise_of_the_top_from_the_clean_face_eV": {"rev-vdW-DF2": 0.34, "r²SCAN+rVV10": 0.34, "optB88-vdW": 0.33, "RPBE": 0.79, "range": "0.46 eV, 102% of their mean size (0.01 eV without RPBE)", "signs": "agree"}, "rates": {"about": "By transition-state theory, at kT/h over the highest in free energy of the top and the two sides, with no tunnelling, diffusion or count of equivalent paths. Where two fragments meet, a constant is per site, and is to be multiplied by both coverages. The adsorbate's atoms vibrate harmonically on a rigid slab, with imaginary modes and those under 50 cm⁻¹ raised to that, which understates the entropy of what is loosely bound. They leave out the layer's own vibrations and the entropy of its arrangements.", "°C": [200, 300, 400], "forward": {"rev-vdW-DF2_zero_point_change_to_the_top_eV": 0.0, "rev-vdW-DF2_prefactor_over_the_top_at_300_°C_per_s": "2.8e+12", "log10_rate_constant_per_s": {"rev-vdW-DF2": [11.4, 11.6, 11.8], "r²SCAN+rVV10": [11.2, 11.4, 11.6], "optB88-vdW": [11.3, 11.5, 11.7], "RPBE": [11.8, 11.9, 12.0], "range": [0.6, 0.5, 0.4], "range_without_RPBE": [0.2, 0.2, 0.2]}}, "backward": {"rev-vdW-DF2_zero_point_change_to_the_top_eV": -0.06, "rev-vdW-DF2_prefactor_over_the_top_at_300_°C_per_s": "9.8e+12", "log10_rate_constant_per_s": {"rev-vdW-DF2": [-15.4, -10.4, -6.8], "r²SCAN+rVV10": [-18.3, -12.8, -8.9], "optB88-vdW": [-15.3, -10.3, -6.8], "RPBE": [-14.2, -9.4, -6.0], "range": [4.1, 3.4, 2.9], "range_without_RPBE": [3.0, 2.5, 2.1]}}, "from_the_gas": {"about": "Of an ideal gas that is trapped at every collision, and then either leaves or takes this step, on 15 sites a nm². It assumes a free way to where the path begins, which may be a ready hole in the layer, so the real chance may be orders of magnitude lower.", "collisions_per_site_and_s_at_10_Pa": [7100.0, 6500.0, 6000.0], "log10_chance_per_collision_if_the_way_in_is_free": {"rev-vdW-DF2": [0.0, 0.0, 0.0], "r²SCAN+rVV10": [0.0, 0.0, 0.0], "optB88-vdW": [0.0, 0.0, 0.0], "RPBE": [-8.2, -7.2, -6.4], "range": [8.2, 7.2, 6.4], "range_without_RPBE": [0.0, 0.0, 0.0]}}}, "in_rev-vdW-DF2": {"apart": {"HI*": "I to 3 Mo", "H*": "H to 3 Mo", "I*": "I to 3 Mo"}, "along_the_path": {"before": {"eV_against_the_top_on_the_structures_mesh": -0.02, "parting_I1–H2_Å": 1.77, "bonded": "I to 2 Mo"}, "top": {"eV_against_the_top_on_the_structures_mesh": 0.0, "parting_I1–H2_Å": 1.77, "bonded": "I to 2 Mo"}, "after": {"eV_against_the_top_on_the_structures_mesh": -2.51, "parting_I1–H2_Å": 3.25, "bonded": "I to 3 Mo; H to 3 Mo"}}, "at_the_top": {"bonds_to_the_slab_Å": {"I1–Mo(s)": [2.74, 2.85]}, "own_bonds_Å": {"I1–H2": 1.77}, "bader_charge_e": -0.17, "bader_charges_e": {"I1": -0.03, "H2": -0.14}, "work_function_eV": {"the_layer_alone": 3.5, "with_it": 3.42}, "wavenumbers_cm-1": "188i 63 86 136 459 1278", "to_the_nearest_spectators_Å": ["H2–H(l) 2.30", "I1–H(l) 2.85", "H2–H(l) 2.96"], "structure_Å": "I1 0.00 0.00 2.35; H2 0.13 1.70 2.85; Mo(s) -1.53 -0.09 -0.05; Mo(s) 1.23 -0.06 -0.10; H(l) 1.83 3.21 3.24; H(l) 0.15 -2.75 3.08; H(l) -0.85 4.49 2.73"}}, "notes": ["Some of the clean face's values are from a cell of another width.", "On the clean face, the saddle's mode hardly changes the reacting I–H distance, so it's mainly another motion, such as a turn, a slide or an approach to the slab.", "In RPBE the reactant lies above the free molecule at this structure, so barriers and rates from that state mean little there."], "doubts": ["The barrier to getting through the layer from the gas has no estimate here, and may be what limits this step.", "Some of these results are doubtful; see the notes after them."], "notes_on_the_results": {"doubts": ["In rev-vdW-DF2 1 of 5 starts of HI* on the clean face didn't stay as they were. The lowest of those became H* + I*, 2.49 eV below the given state, which may be short-lived."]}, "run_times": ["a search for a fragment's layers with the learned potential PET-MAD (226 atoms): 4,236 s on 16 vCPUs (AMD EPYC).", "anneals by molecular dynamics, and relaxations with a learned potential, and not DFT (170 atoms): 142 s on one shared H100.", "relaxations with a learned potential, and not DFT (170 atoms): 2 s on one shared H100.", "rev-vdW-DF2 relaxation of a slab in our DFT code, 4 runs (170 atoms): 277 to 563 s each on 16 vCPUs (AMD EPYC).", "a run of our DFT code that needed more memory, 2 runs (170 to 172 atoms): 297 to 397 s each on 16 vCPUs (AMD EPYC, Intel Xeon).", "rev-vdW-DF2 single point on a slab in our DFT code, with a search for lower electronic states, 2 runs (170 to 172 atoms): 303 to 426 s each on 32 vCPUs (AMD EPYC, Intel Xeon).", "a search for a fragment's poses with the learned potential PET-MAD (102 atoms): 227 s on 16 vCPUs (Intel Xeon).", "a search for a step's saddles with the learned potential PET-MAD, 2 runs (102 to 172 atoms): 1,050 to 3,064 s each on 16 vCPUs (Intel Xeon).", "a search for a fragment's poses among spectators with the learned potential PET-MAD (172 atoms): 1,562 s on 16 vCPUs (Intel Xeon).", "rev-vdW-DF2 search for a saddle and its ends in our DFT code, with the learned potential PET-MAD choosing the steps (172 atoms): 19,561 s on 16 vCPUs (Intel Xeon).", "r²SCAN+rVV10 single point on a slab in our DFT code, with a search for lower electronic states, 2 runs (170 to 172 atoms): 345 to 736 s each on 16 vCPUs (AMD EPYC, Intel Xeon).", "optB88-vdW single point on a slab in our DFT code, with a search for lower electronic states, 2 runs (170 to 172 atoms): 108 to 202 s each on 16 vCPUs (AMD EPYC, Intel Xeon).", "RPBE single point on a slab in our DFT code, with a search for lower electronic states, 2 runs (170 to 172 atoms): 95 to 205 s each on 16 vCPUs (AMD EPYC, Intel Xeon).", "rev-vdW-DF2 single point on a slab in our DFT code, with a search for lower electronic states (170 atoms): 82 s on 16 vCPUs (AMD EPYC).", "rev-vdW-DF2 force constants of an adsorbate by finite differences in our DFT code (172 atoms): 839 s on 16 vCPUs (Intel Xeon)."]}